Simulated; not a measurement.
{"series": "Core levels of the products of the adsorption of the hydrogen halides on hydroxylated hexagonal La₂O₃(0001), with 10.0 OH per nm²", "what_changes": "the halogen", "about": "These values are gathered from the members' own records, and the series may have further members that aren't given here. A pair of members is compared in the methods that have both. The methods disagree on it if two put it in opposite orders, each by more than any stated margin, and it's otherwise too close to tell if one is within that margin. Signs are counted likewise. A percentage is null where the mean size is within the margin. Agreement between methods doesn't show that they're right.", "quantities": [{"quantity": "shift of the named atom's line from the free molecule's, in eV", "methods_and_checks": ["Plane-wave PAW DFT in VASP 6.6.1, as the difference of total energies with and without a core hole, corrected on a surface for the hole's periodic images. Each functional takes the same structure, which r²SCAN+rVV10 in our DFT code relaxed, mostly from a learned potential's proposal. Each element's binding energies are tied to one measured line, so the functionals' agreement on their size shows little, and it's their changes between members that test them. The runs have a frozen core, and on our test molecules r²SCAN's 2p shifts of Al, Si, P and S were on average 6 to 7% larger than all-electron PySCF's, by up to 0.6 eV, and some metals' were off by as large a share or more. A small shift whose initial- and final-state parts nearly cancel can be off by a larger one. A member with unlike atoms of an element gives the sort that its note names. Unless the quantity names an element, that atom can be of another element from one member to the next, as the one that binds comes first. Outside metals each face has its own zero, its vacuum level, so a change of binding energy between faces includes that of their potentials, and spectra wouldn't show it as it stands. Members can differ in their site and coverage, and their own records have the known errors."], "members": [{"member": "HF", "note": "1s of F, bonded to La of the surface; counted from free HF's F bonded to H; its own record has a doubt; its sort is unchecked against measurements. Its energy was slow to settle, as La₂O₃'s is without a hole too.", "r²SCAN": -7.1, "HSE06": -7.2, "PBEsol": -6.99}, {"member": "HCl", "note": "2p3/2 of Cl, bonded to 2 La of the surface; counted from free HCl's Cl bonded to H; its own record has a doubt; its sort is unchecked against measurements. Its energy was slow to settle, as La₂O₃'s is without a hole too.", "r²SCAN": -5.68, "HSE06": -5.71, "PBEsol": -5.6}, {"member": "HBr", "note": "3d5/2 of Br, bonded to 2 La of the surface; counted from free HBr's Br bonded to H; its own record has a doubt; its sort is unchecked against measurements. Its energy was slow to settle, as La₂O₃'s is without a hole too.", "r²SCAN": -5.22, "HSE06": -5.23, "PBEsol": -5.13}], "agreement": {"margin": 0.1, "all methods": {"on_each_member's_sign": {"agree": 3, "disagree": 0}, "on_each_pair's_order": {"agree": 3, "disagree": 0}}, "HSE06 against r²SCAN": {"on_each_member's_sign": {"agree": 3, "disagree": 0}, "on_each_pair's_order": {"agree": 3, "disagree": 0}, "mean_difference": -0.0467, "mean_absolute_difference_as_percent_of_the_mean_size": 0.8, "mean_absolute_difference_in_changes_between_members_as_percent_of_their_mean_size": 4.8}, "PBEsol against r²SCAN": {"on_each_member's_sign": {"agree": 3, "disagree": 0}, "on_each_pair's_order": {"agree": 3, "disagree": 0}, "mean_difference": 0.0933, "mean_absolute_difference_as_percent_of_the_mean_size": 1.6, "mean_absolute_difference_in_changes_between_members_as_percent_of_their_mean_size": 1.6}}}, {"quantity": "shift from the substrate's own line, of a surface atom that the species has changed, in eV", "methods_and_checks": ["Plane-wave PAW DFT in VASP 6.6.1, as the difference of total energies with and without a core hole, corrected on a surface for the hole's periodic images. Each functional takes the same structure, which r²SCAN+rVV10 in our DFT code relaxed, mostly from a learned potential's proposal. Each element's binding energies are tied to one measured line, so the functionals' agreement on their size shows little, and it's their changes between members that test them. The runs have a frozen core, and on our test molecules r²SCAN's 2p shifts of Al, Si, P and S were on average 6 to 7% larger than all-electron PySCF's, by up to 0.6 eV, and some metals' were off by as large a share or more. A small shift whose initial- and final-state parts nearly cancel can be off by a larger one. A member with unlike atoms of an element gives the sort that its note names. Unless the quantity names an element, that atom can be of another element from one member to the next, as the one that binds comes first. Outside metals each face has its own zero, its vacuum level, so a change of binding energy between faces includes that of their potentials, and spectra wouldn't show it as it stands. Members can differ in their site and coverage, and their own records have the known errors."], "members": [{"member": "HF", "note": "1s of surface O bonded to 2 H and 2 La; its own record has a doubt; its sort is unchecked against measurements. Its energy was slow to settle, as La₂O₃'s is without a hole too.", "r²SCAN": 4.19, "HSE06": 4.25, "PBEsol": 3.84}, {"member": "HCl", "note": "1s of surface O bonded to 2 H and 2 La; its own record has a doubt; its sort is unchecked against measurements. Its energy was slow to settle, as La₂O₃'s is without a hole too.", "r²SCAN": 4.08, "HSE06": 4.16, "PBEsol": 3.72}, {"member": "HBr", "note": "1s of surface O bonded to 2 H and 2 La; its own record has a doubt; its sort is unchecked against measurements. Its energy was slow to settle, as La₂O₃'s is without a hole too.", "r²SCAN": 4.11, "HSE06": 4.19, "PBEsol": 3.75}], "agreement": {"margin": 0.1, "all methods": {"on_each_member's_sign": {"agree": 3, "disagree": 0}, "on_each_pair's_order": {"agree": 0, "disagree": 0, "too_close_to_tell": 3}}, "HSE06 against r²SCAN": {"on_each_member's_sign": {"agree": 3, "disagree": 0}, "on_each_pair's_order": {"agree": 0, "disagree": 0, "too_close_to_tell": 3}, "mean_difference": 0.0733, "mean_absolute_difference_as_percent_of_the_mean_size": 1.8, "mean_absolute_difference_in_changes_between_members_as_percent_of_their_mean_size": null}, "PBEsol against r²SCAN": {"on_each_member's_sign": {"agree": 3, "disagree": 0}, "on_each_pair's_order": {"agree": 1, "disagree": 0, "too_close_to_tell": 2}, "mean_difference": -0.357, "mean_absolute_difference_as_percent_of_the_mean_size": 8.6, "mean_absolute_difference_in_changes_between_members_as_percent_of_their_mean_size": null}}}]}